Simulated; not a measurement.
{"material": "Im-3m W(110) on P-62m Pd₂Ge(10-10)", "family": "joints between two conductors", "design": {"substrate": "Pd2Ge", "film": "W", "fit": 1}, "method": "One abrupt interface between two stoichiometric slabs in vacuum, at 0 K, with the film strained to the substrate. Indices are on the axes of each space group's standard setting. Each crystal was relaxed beforehand in r²SCAN+rVV10 in VASP. The learned potential PET-MAD ranked its faces and endings, and with D3 chose the arrangement, and but for magnetic metals and some other magnets set the film's thinning and inner displacements and each slab's far face, which DFT holds as they are. r²SCAN+rVV10 in our DFT code (PAW, 480 eV, dipole correction) relaxed up to 6 Å on each side of the interface, and the same atoms of each slab alone, for up to three pairs of endings. The values are those of the pair with the highest work of separation less the cost of its two cuts, which is the potential's less what the bare slabs gain in DFT.", "check_against_measurements": {"summary": "The works were compared with published values for 30 pairs. The 6 pairs of solid elements, whose values rest on estimated surface energies, were 0.27 J/m² off (root mean square), but the 24 of a metal on a carbide, nitride or boride, mostly measured as liquid drops and then raised by 28% (the median by which the solid metals' calculated surface energies exceed their liquids' measured surface tensions), were 1.3 J/m² too high on average, and their differences hardly beat predicting none (1.15 against 1.26 J/m²). The work functions of 41 faces, nearly all of elements, were 0.31 eV off, and 0.11 eV too low on average. Works between other compounds, and the distance, are unchecked. About a fifth of the library was added after this comparison: most of its magnets, ordered alloys and semimetals, every crystal of over 24 atoms, and those with Pr, Nd or a noble gas.", "properties": {"work of separation": {"bar": "missed, with an error in a change of 1.18 J/m², against a bar of 0.45 and 1.44 for predicting no change", "least_change_taken_as_resolved": "1.45 J/m²"}, "contact potential": {"bar": "missed, with an error in a change of 0.41 eV, against a bar of 0.30 and 0.82 for predicting no change", "least_change_taken_as_resolved": "0.45 eV"}}}, "warnings": ["Nothing tests how far the two crystals would react in time, or whether this interface could be grown. Other faces, endings or oxygen contents can give very different values."], "caution": "Some of these results are doubtful; see the notes after them.", "substrate": {"formula": "Pd2Ge", "space_group": "P-62m", "lattice_lengths_A": [6.668, 6.668, 3.485], "face": "(10-10)", "cells_in_the_ending": 1, "outer_planes_before_relaxing": "Pd, Ge at 0.4 Å, Pd at 0.7 Å, Pd at 2.0 Å", "on_the_relaxed_bare_face": "each element's outermost atom lies at a depth of 0.0 Å for Pd and 0.4 Å for Ge", "bare_work_function_eV": 4.67}, "film": {"formula": "W", "space_group": "Im-3m", "lattice_lengths_A": [3.159, 3.159, 3.159], "face": "(110)", "cells_in_the_ending": 1, "outer_planes_before_relaxing": "W, W at 2.2 Å", "note": "The lattice lengths are the unstrained crystal's, and the bare levels the strained film's.", "bare_work_function_eV": 4.99}, "fit": "10 cells of W(110) on 3 of Pd₂Ge(10-10), with [1-1-2] along [1-213], in 69.7 Å² and 114 atoms; the film is strained by +1.8% and −3.0% in the plane and +0.6% along its normal", "values": {"work_of_separation_J_per_m2": 4.14, "shortest_distance_across_A": 2.58, "contact_potential_eV": 0.32}, "standard_errors": {}, "definitions": {"work_of_separation_J_per_m2": "The energy to part the interface into two relaxed slabs, with the film still strained.", "shortest_distance_across_A": "The shortest distance between an atom of the substrate and one of the film.", "contact_potential_eV": "The film's work function less the substrate's, on the bare faces that join."}, "search": ["the learned potential PET-MAD, with D3's dispersion, relaxed 30 placings of 3 pairs of endings, and has a work of separation of 4.31 J/m² for this one", "Pd₂Ge ends, before relaxing and in one cell of its face, in Pd, Ge at 0.4 Å, Pd at 0.7 Å, Pd at 2.0 Å"], "other_endings": ["in the same DFT with Pd₂Ge ending in Pd, Ge at 0.3 Å, Pd at 0.7 Å, Pd₂Ge at 2.3 Å, which ranks 0.24 J/m² behind: contact potential +0.24 eV and work of separation 3.83 J/m², with a bare work function of 4.74 eV for Pd₂Ge and W–Ge nearest across (its joined cell's furthest atom, of Pd, moved 2.03 Å; less sure, for a rearranged joined cell)", "in the same DFT with Pd₂Ge ending in Pd₂Ge, Pd at 1.5 Å, Ge at 1.9 Å, Pd at 2.3 Å, which ranks 0.36 J/m² behind: contact potential +0.27 eV and work of separation 3.78 J/m², with a bare work function of 4.72 eV for Pd₂Ge and W–Ge nearest across (its joined cell's furthest atom, of Ge, moved 0.48 Å)"], "bonding": "shortest distance across 2.58 Å (W–Ge, the film's atom first); contacts within 1.17 times their covalent radii and 0.7 Å of both atoms' shortest: W–Ge 14.3 per nm² at 2.58–3.25 Å, W–Pd 31.6 per nm² at 2.60–3.31 Å", "structure": {"cell_A": [[3.485, 6.668, 0.0], [-6.969, 6.668, 0.0], [0.0, 0.0, 38.4]], "symbols": "Pd Pd Ge Pd Ge Pd Pd Ge Pd Pd Pd Ge Pd Ge Pd Pd Ge Pd Pd Pd Ge Pd Ge Pd Pd Ge Pd Pd Pd Ge Pd Ge Pd Pd Ge Pd Pd Pd Ge Pd Ge Pd Pd Ge Pd Pd Pd Ge Pd Ge Pd Pd Ge Pd W W W W W W W W W W W W W W W W W W W W W W W W W W W W W W W W W W W W W W W W W W W W W W W W W W W W W W W W W W W W", "substrate_atoms": 54, "positions_from_the_learned_potential_A": [[-3.48, 9.39, 7.98], [-5.23, 5.05, 7.72], [0.0, 0.13, 7.63], [-1.74, 7.57, 9.2], [-1.74, 10.06, 9.59], [-3.49, 12.1, 9.98], [-3.49, 8.66, 11.19], [-5.23, 6.67, 11.52], [-1.74, 10.88, 11.89], [-3.46, 12.62, 13.51], [-1.69, 8.25, 13.43], [-3.46, 10.09, 13.48], [-1.64, 10.9, 15.13], [-1.73, 6.6, 15.33], [-3.46, 8.71, 15.55], [-2.32, 12.2, 17.49], [-1.89, 9.42, 17.34], [-2.88, 6.95, 17.52], [0.0, 2.73, 7.98], [1.74, 5.05, 7.72], [0.0, 6.8, 7.63], [-5.23, 7.57, 9.2], [1.74, 3.39, 9.59], [-0.0, 5.43, 9.98], [-0.0, 1.99, 11.19], [1.74, 6.67, 11.52], [1.74, 4.22, 11.89], [-0.04, 5.88, 13.41], [-5.16, 8.24, 13.39], [-0.02, 3.28, 13.4], [1.64, 4.16, 15.09], [-5.09, 6.75, 15.44], [-0.07, 1.72, 15.4], [-0.33, 5.54, 17.31], [2.1, 4.35, 17.51], [-5.42, 8.45, 17.53], [0.0, 9.39, 7.98], [-1.74, 5.05, 7.72], [-3.48, 6.8, 7.63], [1.74, 7.57, 9.2], [-1.74, 3.39, 9.59], [-3.49, 5.43, 9.98], [-0.0, 8.66, 11.19], [-1.74, 6.67, 11.52], [-1.74, 4.22, 11.89], [-3.45, 5.94, 13.5], [1.62, 8.24, 13.36], [-3.48, 3.39, 13.52], [-1.67, 4.14, 15.09], [1.64, 6.59, 15.19], [-0.01, 8.43, 15.79], [-3.24, 4.16, 17.41], [-0.96, 3.03, 17.4], [2.1, 7.13, 17.53], [-5.44, 8.45, 30.77], [0.13, 1.11, 28.6], [-5.44, 8.45, 26.37], [0.13, 1.11, 24.12], [-5.43, 8.46, 21.87], [0.13, 1.11, 19.69], [-3.0, 7.11, 30.77], [-4.4, 6.45, 28.6], [-3.01, 7.11, 26.37], [-4.4, 6.45, 24.12], [-2.99, 7.11, 21.86], [-4.41, 6.46, 19.68], [-0.56, 5.78, 30.77], [-1.96, 5.11, 28.6], [-0.57, 5.78, 26.37], [-1.96, 5.11, 24.12], [-0.57, 5.77, 21.88], [-1.96, 5.11, 19.62], [1.88, 4.45, 30.77], [0.48, 3.78, 28.6], [1.87, 4.45, 26.37], [0.48, 3.78, 24.12], [1.86, 4.44, 21.89], [0.47, 3.76, 19.6], [-2.65, 9.78, 30.77], [-4.05, 9.11, 28.6], [-2.66, 9.78, 26.37], [-4.05, 9.11, 24.12], [-2.65, 9.78, 21.89], [-3.99, 9.13, 19.66], [-0.21, 8.45, 30.77], [-1.61, 7.78, 28.6], [-0.22, 8.45, 26.37], [-1.61, 7.78, 24.12], [-0.21, 8.45, 21.88], [-1.56, 7.8, 19.67], [2.23, 7.11, 30.77], [0.83, 6.45, 28.6], [2.22, 7.11, 26.37], [0.83, 6.44, 24.12], [2.22, 7.11, 21.9], [0.79, 6.43, 19.71], [-5.79, 5.78, 30.77], [-3.7, 11.78, 28.6], [-5.79, 5.78, 26.37], [-3.7, 11.78, 24.13], [-5.78, 5.79, 21.89], [-3.73, 11.79, 19.72], [-3.35, 4.45, 30.77], [-1.26, 10.45, 28.6], [-3.35, 4.45, 26.37], [-1.26, 10.45, 24.12], [-3.35, 4.45, 21.87], [-1.27, 10.46, 19.67], [-0.91, 3.11, 30.77], [-2.3, 2.45, 28.6], [-0.92, 3.11, 26.37], [-2.31, 2.45, 24.12], [-0.92, 3.11, 21.85], [-2.32, 2.42, 19.63]], "relaxed_positions_A": [[-3.48, 9.39, 7.98], [-5.23, 5.05, 7.72], [0.0, 0.13, 7.63], [-1.74, 7.57, 9.2], [-1.74, 10.06, 9.59], [-3.49, 12.1, 9.98], [-3.49, 8.66, 11.19], [-5.23, 6.67, 11.52], [-1.74, 10.88, 11.89], [-3.48, 12.6, 13.48], [-1.69, 8.22, 13.45], [-3.46, 10.07, 13.51], [-1.62, 10.88, 15.13], [-1.75, 6.57, 15.36], [-3.46, 8.68, 15.58], [-2.25, 12.23, 17.5], [-1.94, 9.52, 17.34], [-2.85, 6.96, 17.6], [0.0, 2.73, 7.98], [1.74, 5.05, 7.72], [0.0, 6.8, 7.63], [-5.23, 7.57, 9.2], [1.74, 3.39, 9.59], [-0.0, 5.43, 9.98], [-0.0, 1.99, 11.19], [1.74, 6.67, 11.52], [1.74, 4.22, 11.89], [-0.02, 5.87, 13.4], [-5.17, 8.22, 13.4], [-0.02, 3.26, 13.41], [1.61, 4.14, 15.12], [-5.09, 6.74, 15.42], [-0.08, 1.71, 15.45], [-0.35, 5.51, 17.33], [2.11, 4.32, 17.55], [-5.39, 8.44, 17.56], [0.0, 9.39, 7.98], [-1.74, 5.05, 7.72], [-3.48, 6.8, 7.63], [1.74, 7.57, 9.2], [-1.74, 3.39, 9.59], [-3.49, 5.43, 9.98], [-0.0, 8.66, 11.19], [-1.74, 6.67, 11.52], [-1.74, 4.22, 11.89], [-3.44, 5.93, 13.47], [1.64, 8.23, 13.37], [-3.48, 3.37, 13.51], [-1.7, 4.12, 15.08], [1.65, 6.57, 15.21], [-0.02, 8.35, 15.86], [-3.21, 4.14, 17.41], [-0.97, 2.99, 17.41], [2.13, 7.01, 17.57], [-5.44, 8.46, 30.78], [0.13, 1.13, 28.61], [-5.45, 8.46, 26.38], [0.12, 1.13, 24.13], [-5.44, 8.47, 21.87], [0.11, 1.13, 19.68], [-3.0, 7.13, 30.78], [-4.4, 6.46, 28.61], [-3.01, 7.13, 26.38], [-4.41, 6.46, 24.13], [-3.0, 7.13, 21.86], [-4.44, 6.48, 19.67], [-0.56, 5.8, 30.78], [-1.96, 5.13, 28.61], [-0.57, 5.79, 26.38], [-1.96, 5.13, 24.13], [-0.58, 5.79, 21.9], [-1.97, 5.14, 19.63], [1.88, 4.46, 30.78], [0.48, 3.79, 28.61], [1.87, 4.46, 26.38], [0.47, 3.79, 24.13], [1.85, 4.46, 21.9], [0.46, 3.77, 19.64], [-2.65, 9.8, 30.78], [-4.05, 9.13, 28.61], [-2.66, 9.8, 26.38], [-4.06, 9.13, 24.13], [-2.66, 9.8, 21.91], [-4.0, 9.14, 19.68], [-0.21, 8.46, 30.78], [-1.61, 7.8, 28.61], [-0.22, 8.46, 26.38], [-1.62, 7.79, 24.14], [-0.22, 8.47, 21.89], [-1.56, 7.83, 19.69], [2.22, 7.13, 30.78], [0.83, 6.46, 28.61], [2.22, 7.13, 26.38], [0.82, 6.46, 24.13], [2.21, 7.13, 21.91], [0.76, 6.45, 19.71], [-5.79, 5.8, 30.78], [-3.7, 11.8, 28.61], [-5.8, 5.79, 26.38], [-3.71, 11.8, 24.14], [-5.79, 5.8, 21.9], [-3.74, 11.81, 19.73], [-3.35, 4.46, 30.78], [-1.26, 10.46, 28.61], [-3.36, 4.46, 26.38], [-1.27, 10.46, 24.13], [-3.36, 4.47, 21.88], [-1.27, 10.5, 19.68], [-0.91, 3.13, 30.78], [-2.31, 2.46, 28.61], [-0.92, 3.13, 26.38], [-2.32, 2.46, 24.13], [-0.93, 3.13, 21.86], [-2.34, 2.44, 19.64]], "largest_force_eV_per_A": 0.04}, "notes_on_the_results": {"warnings": ["The joined cell has rearranged, moving an atom of Pd in Pd₂Ge by 1.4 Å, and another search could end elsewhere."]}, "run_times": ["structure search with the learned potential PET-MAD and D3 (114 atoms): 200 s on 16 vCPUs (Intel Xeon).", "r²SCAN+rVV10 relaxation of a slab in our DFT code, 7 runs (54 to 114 atoms): 32 to 268 s each on 16 vCPUs (AMD EPYC, Intel Xeon).", "r²SCAN+rVV10 single point of a slab in our DFT code, 3 runs (114 atoms): 192 to 297 s each on 60 vCPUs (Intel Xeon).", "r²SCAN+rVV10 single point of a slab in our DFT code, 4 runs (54 to 60 atoms): 91 to 190 s each on 16 vCPUs (AMD EPYC, Intel Xeon)."]}